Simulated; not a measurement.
{"formula": "LiCu2PdCl6", "space_group": "P1", "property": "band gap", "method": {"name": "HSE06, without phonons or spin–orbit coupling", "program": "dft", "known_error": "In our tests on 44 magnetic insulators of 3d metals, HSE06 missed the measured gap, mostly an edge of absorption, by 0.7 eV on average, and was usually too wide."}, "notes": ["Coordinates of k are in the reciprocal axes of the conventional cell.", "The remaining notes are on the crystal's structure and ground state.", "r²SCAN binds monovalent Cu in halides too weakly against divalent Cu and the metal, by 0.3 to 0.5 eV for each Cu atom in our tests against measurement. So it makes the real CuCl, CuBr and CuI unstable, and halides with less Cu too stable.", "r²SCAN can choose the wrong magnetic order, or give one to a crystal that really has none."], "caution": "The crystal's structure or ground state is in some doubt; see the notes after the results.", "structure": {"cell": {"a": 6.322, "b": 6.459, "c": 6.334, "alpha": 87.75, "beta": 64.45, "gamma": 68.1}, "sites": [["Li", "1a", 0, 0, 0], ["Cu", "1a", 0.4506, 0.387, 0.8338], ["Cu", "1a", 0.4626, 0.8576, 0.2763], ["Pd", "1a", 0.9872, 0.5394, 0.5514], ["Cl", "1a", 0.1488, 0.3022, 0.7875], ["Cl", "1a", 0.1764, 0.7712, 0.5977], ["Cl", "1a", 0.4114, 0.7243, -0.0148], ["Cl", "1a", 0.5411, 0.1565, 0.1027], ["Cl", "1a", 0.8157, 0.3021, 0.4914], ["Cl", "1a", 0.8023, 0.7945, 0.3516]], "relaxed_in": "r²SCAN", "starting_structure": "a calculated one from the Alexandria database"}, "values": {"band_gap_eV": 0.75, "gap_type": "direct", "valence_top_at": "zone-boundary point k = (0, 0.5, −0.5)", "conduction_bottom_at": "zone-boundary point k = (0, 0.5, −0.5)", "least_direct_gap_eV": 0.75, "sizes_of_the_largest_moments_within_atomic_spheres_μB": {"Cu": 0.56}}, "ground_state": {"method": "r²SCAN", "program": "dft", "energy_above_hull_meV_per_atom": 53, "band_gap_eV": 0.16, "magnetic_order": "ferromagnetic", "kind_of_order_is_decided_in_this_method": false}, "notes_on_the_results": {"notes": ["Both edges belong to the minority spin.", "The remaining notes are on the crystal's structure and ground state.", "The crystal's relaxation moved far from the starting structure.", "The magnetic order is undecided, since the lowest states are too close to rank with confidence."]}, "run_times": {"this_property": ["HSE06 single point with band energies, 3 runs (10 atoms, 36 k-points, spin-polarised): from 37 s (bands at 9 k-points) to 68 s (bands at 7 k-points) on 16 vCPUs (Intel Xeon), summing to 2.4 min.", "PBEsol+U single point, 2 runs (10 atoms, 12 k-points, spin-polarised): 4 s each on 4 vCPUs (AMD EPYC).", "PBEsol+U search for the lowest filling of the orbitals (10 atoms, 12 k-points, spin-polarised, light settings): 5 s on 4 vCPUs (AMD EPYC).", "Together these used 40 vCPU-minutes."]}}